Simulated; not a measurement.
{"formula": "LaOF", "space_group": "R-3m", "property": "electric field gradients and quadrupole couplings", "method": {"name": "r²SCAN", "program": "dft", "known_error": "In our tests on 74 crystals, 83 quadrupole couplings of various elements lay typically 10% from the measured ones, and within 25% four times in five, though small ones can be far off."}, "notes": ["The gradients are for atoms at rest. Vzz is the tensor's principal value of largest size. A coupling is the size of eQVzz/h, for the isotope's tabulated quadrupole moment Q (Stone, IAEA, INDC(NDS)-0833, 2021).", "The remaining notes are on the crystal's structure and ground state.", "The gap in r²SCAN is typically 20 to 30% too narrow, by our tests."], "values": {"sites": {"La": {"Vzz_1e21_V_per_m2": 1.27, "asymmetry": 0.0, "Vzz_axis": "along c (along its bonds to F and O)", "isotope": "139La", "quadrupole_coupling_size_MHz": 6.35, "highest_NQR_line_MHz": 1.36}, "O": {"Vzz_1e21_V_per_m2": -0.34, "asymmetry": 0.0, "isotope": "17O", "quadrupole_coupling_size_MHz": 0.212, "highest_NQR_line_MHz": 0.064}, "F": {"Vzz_1e21_V_per_m2": 0.69, "asymmetry": 0.0}}}, "structure": {"cell": {"a": 4.049, "c": 20.223}, "sites": [["La", "6c", 0, 0, 0.2419], ["O", "6c", 0, 0, 0.1228], ["F", "6c", 0, 0, 0.3706]], "relaxed_in": "r²SCAN", "starting_structure": "a calculated one from the Materials Project"}, "ground_state": {"method": "r²SCAN", "program": "dft", "energy_above_hull_meV_per_atom": 0, "magnetic_order": "none"}, "run_times": {"this_property": ["r²SCAN single point with electric field gradients (6 atoms, 500 k-points): 7 s on 4 vCPUs (AMD EPYC)."]}}